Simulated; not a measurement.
{"formula": "AgGa2AsSe2", "space_group": "I-4m2", "property": "large polarons", "method": {"name": "r²SCAN+rVV10, by Fröhlich's model and Feynman's solution of it, from the band masses, the Born charges and the vibrations at Γ, with the response to a field in r²SCAN", "program": "dft", "known_error": "In our tests on six simple semiconductors and halides, the electrons' coupling lay within 20% of the value that follows from measurements in five (listed by Devreese, arXiv:cond-mat/0004497) and was half of it in CuCl (whose measured phonon we took from memory), and holes, edges of d or f bands and compounds of Pb, Bi or Po weren't tested."}, "notes": ["Spin–orbit coupling is left out. Where an edge is made of the levels of As or Se, other than s levels, it can change that carrier's mass severalfold, and the other values change with the mass.", "Masses are in electron masses, at the polar phonons' energy from each band edge, and α is the Fröhlich coupling. The model leaves out short-range forces, which can trap a carrier whatever its α.", "The remaining notes are on the crystal's structure and ground state.", "r²SCAN+rVV10 puts Cu's and Ag's filled d levels too high, so such a compound's gap is typically 0.6 to 1.1 eV too narrow, and can close."], "caution": "Some of these results are doubtful; see the notes after them.", "values": {"electron_frohlich_coupling": 0.139, "electron_polaron_binding_meV": 3.6, "electron_polaron_mass_m_e": 0.065, "hole_frohlich_coupling": 0.376, "hole_polaron_binding_meV": 9.8, "hole_polaron_mass_m_e": 0.61, "mean_longitudinal_polar_phonon_meV": 26}, "structure": {"cell": {"a": 3.963, "c": 18.236}, "sites": [["Ag", "2a", 0, 0, 0], ["Ga", "4e", 0, 0, 0.3273], ["As", "2c", 0, 0.5, 0.25], ["Se", "4f", 0, 0.5, 0.5946]], "relaxed_in": "r²SCAN+rVV10", "starting_structure": "a calculated one, made by putting other elements into a structure from the Materials Project or the Crystallography Open Database and relaxing it with the learned potential PET-OMat"}, "ground_state": {"method": "r²SCAN+rVV10", "program": "dft", "energy_above_hull_meV_per_atom": 24, "magnetic_order": "none"}, "notes_on_the_results": {"notes": ["ε∞ is 9.35 and ε₀ is 12.0, and 1/ε∞ − 1/ε₀, as a mean over directions, is 0.0233. The longitudinal polar modes that screen most lie between 15 and 35 meV.", "Electrons, at Γ: the conductivity mass is 0.064, and α uses ⟨√m⟩² = 0.066. Summed over the polar modes, α is 0.14, and with a mean phonon of 26 meV the length √(ħ/2mω) is 47.3 Å. The polaron is bound by 3.6 meV, and its mass is 0.065.", "Holes, at Γ: the conductivity mass is 0.57, and α uses ⟨√m⟩² = 0.46, over 2 bands. Summed over the polar modes, α is 0.38, and with a mean phonon of 26 meV the length √(ħ/2mω) is 17.8 Å. The polaron is bound by 9.8 meV, and its mass is 0.61. With the band's anisotropy, the coupling is taken to add to the polaron's mass as α = 0.42 would in a round band. By direction and band, the masses run from about 0.053 to 3.6 or more, so one mass stands for them only roughly.", "With so narrow a calculated gap, ε∞ and a light band's mass can be far off, and the polarons' values with them."]}, "run_times": {"this_property": ["r²SCAN+rVV10 finite-difference Γ-point phonons with their ground state (6 atoms, 256 k-points): 39 s on 16 vCPUs (AMD EPYC).", "r²SCAN DFPT permittivity and Born charges with their ground state (6 atoms, 256 k-points, further k-points of its own for the field's response): 28 s on 16 vCPUs (AMD EPYC).", "r²SCAN+rVV10 single point with band energies (6 atoms, 243 k-points, bands at 49 k-points): 16 s on 4 vCPUs (AMD EPYC).", "Together these used 19 vCPU-minutes."]}}